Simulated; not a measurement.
{"formula": "MnIrAl2", "space_group": "I4/mmm", "property": "orbital make-up of the electronic states", "method": {"name": "r²SCAN, with Löwdin's projections of the states", "program": "our DFT code", "known_error": "In our tests on 61 crystals, our DFT code and VASP agreed within 0.05 eV on a centre and 1 point on a share nine times in ten, but another choice of orbitals often changes a share by 10 to 60% of itself, and typically moves a centre by 0.1 eV, or by 0.3 for an early metal's d and 0.7 for a metal's p."}, "notes": ["Our DFT code projects the states on free atoms' orbitals, made orthogonal by Löwdin's method, and our own script averages over energy, so counts and shares are approximate.", "A shell's centre is the mean energy of the middle 80% of its filled states, over all its element's atoms, and its marks are the means around their 10% and 90% points. Its count includes its share of the bonds, so a formally empty shell has one too.", "Energies are from the Fermi level, and states are counted down to −12 eV, or −17 for Al 3p. A shell may have gaps between its marks, so its centre is a mean and needn't be a level. Weight in a distant band can pull a mark far out, and the centre too.", "Densities of states are of both spins, and are converged to about 5%, except beside narrow peaks and in dips. Those at the Fermi level are averaged over about 0.1 eV, so beside a steep edge they take in its tail.", "The rest of the states lies in shells that aren't named, such as most elements' outer s, or in no orbital, as between the atoms. Most metals' empty p shells aren't projected on, so their neighbours' counts and shares take in part of that weight.", "These states are calculated without spin–orbit coupling, which would split Ir 5d.", "The remaining notes are on the crystal's structure and ground state.", "r²SCAN can give a metal moments that are too large, or that the real one lacks, and can choose the wrong order."], "values": {"filled_shells": {"Mn 3d": {"electrons_per_atom": 5.8, "centre_eV": -2.93, "lower_mark_eV": -5.1, "upper_mark_eV": -0.9}, "Ir 5d": {"electrons_per_atom": 8.2, "centre_eV": -3.61, "lower_mark_eV": -5.9, "upper_mark_eV": -1.6}, "Al 3p": {"electrons_per_atom": 2.3, "centre_eV": -4.54, "lower_mark_eV": -8.4, "upper_mark_eV": -1.1}}, "states_at_the_fermi_level_per_eV_per_atom": 0.32, "mean_states_per_eV_per_atom_in_ranges_from_the_fermi_level": {"−1.5 to 0 eV": 0.43, "−0.3 to 0 eV": 0.26, "0 to 0.3 eV": 0.38, "0 to 1.5 eV": 0.5}, "shares_at_the_fermi_level_percent": {"Mn 3d": 47, "Ir 5d": 24, "Al 3p": 20, "the rest": 9}, "states_at_the_fermi_level_per_eV_per_atom_of_its_element": {"Mn 3d": 0.59, "Ir 5d": 0.3, "Al 3p": 0.13}}, "structure": {"cell": {"a": 4.049, "c": 6.674}, "sites": [["Mn", "2a", 0, 0, 0], ["Ir", "2b", 0, 0, 0.5], ["Al", "4d", 0, 0.5, 0.25]], "relaxed_in": "r²SCAN", "starting_structure": "a calculated one from the Alexandria database"}, "ground_state": {"method": "r²SCAN", "program": "our DFT code", "energy_above_hull_meV_per_atom": 29, "magnetic_order": "antiferromagnetic"}, "notes_on_the_results": {"notes": ["Within 1.5 eV of the Fermi level the density of states, per eV and atom and averaged over about 0.1 eV, is highest (0.85) at the upper end of that range. Within 1.5 eV of the Fermi level it is lowest (0.26) at −0.15 eV.", "The remaining notes are on the crystal's structure and ground state.", "The crystal's relaxation began in space group Fm-3m with 4 atoms in the primitive cell, and didn't keep that symmetry."]}, "run_times": {"this_property": ["Our DFT code, r²SCAN single point with density of states (8 atoms, 486 k-points, 2,560-point k-mesh for the density of states, spin-polarised): 9 s on 16 vCPUs (AMD EPYC)."]}}